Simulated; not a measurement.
{"title": "Co-reactant's ligand exchange, on β-Si₃N₄(0001) with 6.0 NH₂ and 6.0 NH per nm²: first W(NtBu)₂(NMe₂)₂ binds at N–H and loses NMe₂ as HNMe₂; and in this step NH₃ replaces the grafted group's NMe₂ with NH₂, releasing HNMe₂, helped by one NH₃ from the gas, which passes the proton on", "sort": "co-reactant's ligand exchange", "process": "Steps of this sort occur in a co-reactant's half-cycle of atomic layer deposition. These molecules and this surface are one of many combinations that were calculated for comparison, and need not be a working process.", "equation": "N–W(NtBu)₂(NMe₂)* + NH₃ + NH₃ → N–W(NtBu)₂(NH₂)* + HNMe₂ + NH₃", "notation": "A star marks what is bound to the surface. The atoms before a grafted atom count the surface's hydrogens that its ligands have taken, and it may be bonded to more. NtBu is tert-butylimido and NMe₂ is dimethylamido. Energies from the gas include the helping molecule's own adsorption.", "surface": "β-Si₃N₄(0001) with 6.0 NH₂ and 6.0 NH per nm², carrying the product of N–H* + W(NtBu)₂(NMe₂)₂ → N–W(NtBu)₂(NMe₂)* + HNMe₂. Its W atom is bonded to one NH of the face's own", "molecules": ["W(NtBu)₂(NMe₂)₂, bis(tert-butylimido)bis(dimethylamido)tungsten (BTBMW)", "NH₃, ammonia", "HNMe₂, dimethylamine"], "series": [{"series": "on β-Si₃N₄(0001) with 6.0 NH₂ and 6.0 NH per nm²: first W(NtBu)₂(NMe₂)₂ binds at N–H and loses NMe₂ as HNMe₂; and in this step NH₃ replaces the grafted group's NMe₂ with NH₂, releasing HNMe₂, with or without a helper, whose own adsorption counts in energies from the gas", "what_changes": "the helping molecule", "here": "one NH₃ from the gas, which passes the proton on"}], "method": {"slab": "The slab was cut from the bulk crystal, with five atomic planes. Its lowest layers are held at the bulk's places, and their cut bonds are capped with H. Its top was annealed with the learned potential PET-MAD-S 1.6, and r²SCAN+rVV10 then chose among several forms. The cell has r²SCAN+rVV10's own lattice constants. The crystal's own narrow channels run straight through the slab, to its held back. For this record DFT relaxed all but the 60 held atoms of the slab's 196 (WSi₄₅C₁₀H₆₈N₇₂), in a periodic cell of 13.16 by 13.16 Å at 120° (1.50 nm²) that is 27.5 Å high. Any DFT that went into making the slab beforehand, as for its lattice constants, was done in our DFT code, another plane-wave PAW code.", "dft": "Plane-wave PAW DFT in VASP 6.6.1, with a cutoff of 500 eV, the Γ point alone, Gaussian smearing of 0.01 eV and a dipole correction. Each gas is one molecule in a box, at the same cutoff. The PAW datasets are VASP's C_GW_new, H_GW, N_GW_new, Si and W_sv_GW, whose projectors are applied in real space on slabs. Structures were converged on r²SCAN+rVV10's own forces, to 0.03 eV/Å unless a doubt says otherwise, by our optimiser, in which a learned potential only chooses the next point. Each energy is then a single point from a fresh start, with its total moment held at a whole number. Where a closed shell on a slab had orbitals that polarise easily, or a narrow gap, a start with opposed moments was tried too, and a triplet if that won, if the gap was narrow or, in r²SCAN+rVV10, if one atom had filled and empty levels close together. A molecule with a small gap was tried at other total moments. Other methods began from r²SCAN+rVV10's moments, and on a slab kept an open shell's total. The lowest state is given, and that search can miss a lower one. The values in HSE06-D3(BJ), rev-vdW-DF2 and RPBE are such single points on r²SCAN+rVV10's structures, and not those methods' own minima or saddles. RPBE has no dispersion term, so can put a state that dispersion binds, as it does a large adsorbed molecule, far too high. Short launches in RPBE start each run, seed its spins, and print the charges of r²SCAN+rVV10's orbitals, which they then hold still. Their energies and forces, of which VASP can warn, aren't used.", "search": "Paths were searched with the potential PET-MAD (PET-MAD-S 1.6, learned from r²SCAN without spin), with D3(BJ) added. From 1 choice of reacting atoms it relaxed 224 poses with the bonds half made, tried to climb from 9 of them to saddles, and drove the bonds from 20 other starts, and found 29 paths, repeats included. A second learned potential made 127 further searches for saddles and relaxed 200 poses of the adsorbed gas. The path that is given began as the second potential's proposal. 6 of the lowest paths were then tried in DFT. The record gives one that runs downhill from the gas if there is one, and otherwise the lowest, preferring those without side reactions. Each saddle has a negative curvature in DFT, and was followed down on both sides. A lower path, or another reaction altogether, may exist. Any barrier between the gas and the path's start wasn't searched for in DFT.", "zero_point_terms": "They are harmonic, from the vibrations of 15 atoms at and around the reacting bonds, with all the others held. Each is for r²SCAN+rVV10's own states, and needn't suit a method whose value is between others. None is given for a value whose free molecule isn't wholly among those atoms. DFT's are from central differences of 0.03 Å, which soften the turning of an X–H, so that a free H₂'s or HF's reads up to about 200i cm⁻¹. "}, "known_errors": ["This sort of step missed our check against measurements. Against 4 measured apparent activation energies, of silanes with silica's OH and of water with Al–CH₃, with zero-point terms added, r²SCAN+rVV10 was off by 0.27 eV on average (31% of their mean size), and too low in 2. On the same structures the error was 0.26 eV (30%) in HSE06-D3(BJ), 0.28 eV (33%) in rev-vdW-DF2, 0.48 eV (56%) in RPBE. Of 5 differences over 0.3 eV between those cases, r²SCAN+rVV10 had the right sign in 3, and was off by 0.45 eV (55%) on average. One reference was measured in supercritical CO₂, and one is our slope through two measured rates. No barrier of a metal precursor, or on a nitride, was checked. As a rough test of energies, one molecule's ligand exchanges in r²SCAN+rVV10 released this share of a whole cycle's measured heat, which includes the film's condensation: 72% for Al₂O₃. These checks, and any counts of repeated searches, are from calculations in our DFT code, another code. On our DFT code's structures for 81 cases, VASP's barriers and energies differed from that code's by a mean 0.016 eV in r²SCAN+rVV10 (1.4% of their mean size), by 0.009 eV or less in HSE06-D3(BJ) and RPBE (under 1%), and by 0.031 eV in rev-vdW-DF2 (3%). In the 38 quickest of 64 cases that were repeated whole, r²SCAN+rVV10's values differed by a median 0.013 eV (1%). But three of those searches ended with another path or site, and had values up to fourfold, or 1.5 eV, apart.", "In 97 random steps of this kind, searched with one potential, a second search with twice the tries found a path more than 0.1 eV lower, or one with no barrier, in 16, where barriers averaged 0.9 eV. Three slower ones hadn't ended, and neither search can find a mechanism that wasn't among its routes.", "In our DFT code, a finer k-mesh moved barriers and reaction energies by under 0.01 eV on average (under 1%), and by 0.17 eV at most.", "Energies are electronic ones, extrapolated to no smearing, with no zero-point, thermal or entropy terms and no spin–orbit coupling. They hold for this slab and coverage, and the slab's size wasn't varied for this case."], "doubts": ["Some of these results are doubtful; see the notes after them."], "reacting_bonds": {"site_and_mechanism": "at the grafted W, with NH₃ passing the proton on", "bonds_to_form": ["H198–N201", "H202–N189", "W159–N197"], "bonds_to_break": ["N201–H202", "N197–H198"], "bonds_free_to_break_or_stay": ["W159–N189"]}, "outcome": "One saddle was found on the path.", "values": [{"quantity": "barrier", "definition": "The energy of the saddle less that of the adsorbed complex. The path itself starts 1.00 eV above the latter, and no barrier between those two was calculated.", "eV": null}, {"quantity": "saddle's energy from the gas", "definition": "The energy of the saddle less that of the reactants apart. It's negative where the saddle lies below the gas's level.", "eV": null}, {"quantity": "reverse barrier", "definition": "The energy of the saddle less that of the path's end.", "eV": null}, {"quantity": "adsorption energy", "definition": "The energy of the adsorbed complex less that of the reactants apart. It's negative where the gas binds, before it reacts. Only places near the reacting sites were searched.", "eV": {"r²SCAN+rVV10": -0.75, "HSE06-D3(BJ)": -0.75, "rev-vdW-DF2": -0.7, "RPBE": -0.05}, "agreement": "The slab's 3 methods with dispersion agree on the sign, and span 0.05 eV, or 7% of r²SCAN+rVV10's value. RPBE, without dispersion, has the same sign as r²SCAN+rVV10.", "zero_point_term_to_add_eV": {"r²SCAN+rVV10": 0.13}}, {"quantity": "reaction energy", "definition": "The energy of the products apart less that of the reactants apart. It's negative where the step releases energy. The surface after was relaxed from this path's end, and may not be in its lowest form.", "eV": {"r²SCAN+rVV10": 0.37, "HSE06-D3(BJ)": 0.36, "rev-vdW-DF2": 0.37, "RPBE": -0.02}, "agreement": "The slab's 3 methods with dispersion agree on the sign, and span 0.01 eV, or 3% of r²SCAN+rVV10's value."}, {"quantity": "reaction energy to the lowest product found", "definition": "The same equation's energy, to the lowest product of a separate search over sites and conformers, which a learned potential proposed and DFT relaxed. No path to that product was calculated. This case's series take this value. Its route or site, before it relaxed: at the grafted W, with NH₃ passing the proton on. In it W159 is bonded to N178, N164, N143 and N197; N197 is bonded to H200, H199 and W159.", "eV": {"r²SCAN+rVV10": 0.25, "HSE06-D3(BJ)": 0.24, "rev-vdW-DF2": 0.25, "RPBE": -0.13}, "agreement": "The slab's 3 methods with dispersion agree on the sign, and span 0.01 eV, or 4% of r²SCAN+rVV10's value. RPBE, without dispersion, has the opposite sign to r²SCAN+rVV10."}, {"quantity": "reaction energy before anything leaves", "definition": "The energy of the path's end less that of the reactants apart.", "eV": {"r²SCAN+rVV10": 0.24, "HSE06-D3(BJ)": 0.43, "rev-vdW-DF2": 0.38, "RPBE": 1.68}, "agreement": "The slab's 3 methods with dispersion agree on the sign, and span 0.19 eV, or 79% of r²SCAN+rVV10's value. RPBE, without dispersion, has the same sign as r²SCAN+rVV10.", "zero_point_term_to_add_eV": {"r²SCAN+rVV10": 0.2}}, {"quantity": "desorption energy of what leaves", "definition": "The energy of the products apart less that of the path's end. It includes the surface's relaxation afterwards, and no barrier to it was searched for.", "eV": {"r²SCAN+rVV10": 0.13, "HSE06-D3(BJ)": -0.07, "rev-vdW-DF2": -0.01, "RPBE": -1.7}, "agreement": "The slab's 3 methods with dispersion disagree on the sign, and span 0.20 eV, or 154% of r²SCAN+rVV10's value. RPBE, without dispersion, has the opposite sign to r²SCAN+rVV10."}], "notes": ["No rate is given, since the barrier or the vibrations that were calculated don't support one.", "HSE06-D3(BJ)'s exact exchange is on VASP's coarser grid (PRECFOCK = Fast). "], "states": {"about": "All of these are r²SCAN+rVV10's, unless a key names another method. An atom's number is its place in the cell, and a bonded neighbour is any atom within about 1.3 times the sum of the covalent radii, which at a saddle can be a mere contact. Energies count from the surface before the step, with any arriving gas far away. An imaginary wavenumber is from DFT's curvature along a direction that the optimiser's model gave, so its size is roughly a lower limit. Stiff vibrations are the harmonic ones above 1300 cm⁻¹, of the atoms around the reacting bonds alone. A slab's gap and edges are those of the whole thin slab at its k-points, surface states and underside included, so they aren't the material's own. Where a molecule has no bound empty level, its LUMO is a state of its box. The dipole is the whole cell's, and is positive where its positive end is on top. Bader's charges are from VASP's smooth valence density, in basins that critic2 found, and in tests lay up to 0.23 e from those of our DFT code (about 6% of Si's, and 10% of H's). ", "in_order": [{"state": "the surface before the step", "is": "a minimum", "lengths_Å": {"W159–N189": 1.96}, "bonded_neighbours_Å": {"W159": "N178 1.76, N164 1.79, N189 1.96, N143 1.97", "N189": "C188 1.45, C190 1.45, W159 1.96"}, "bader_charges_e": {"W159": 2.44, "N189": -1.25}, "gap_eV": {"r²SCAN+rVV10": 3.52, "HSE06-D3(BJ)": 4.07}, "band_edges_from_the_vacuum_eV": {"r²SCAN+rVV10": {"highest_filled": -4.32, "lowest_empty": -0.79}, "HSE06-D3(BJ)": {"highest_filled": -4.93, "lowest_empty": -0.86}}, "dipole_e_Å": 0.69}, {"state": "the first arriving gas", "is": "a molecule of NH₃", "lengths_Å": {"N197–H198": 1.01}, "stiff_vibrations_per_cm": [1663, 1665, 3449, 3570, 3574], "bonded_neighbours_Å": {"N197": "H199 1.01, H198 1.01, H200 1.01", "H198": "N197 1.01"}, "bader_charges_e": {"N197": -1.23, "H198": 0.41}, "homo_lumo_gap_eV": {"r²SCAN+rVV10": 6.21, "HSE06-D3(BJ)": 6.75}}, {"state": "the second arriving gas", "is": "a molecule of NH₃", "lengths_Å": {"N201–H202": 1.01}, "stiff_vibrations_per_cm": [1663, 1665, 3449, 3570, 3574], "bonded_neighbours_Å": {"N201": "H203 1.01, H202 1.01, H204 1.01", "H202": "N201 1.01"}, "bader_charges_e": {"N201": -1.23, "H202": 0.41}, "homo_lumo_gap_eV": {"r²SCAN+rVV10": 6.21, "HSE06-D3(BJ)": 6.75}}, {"state": "the adsorbed complex", "is": "a minimum off the path, the lowest that was found with the gas whole, which may lie at another site", "energy_eV": -0.75, "lengths_Å": {"H198–N201": 3.51, "N201–H202": 1.03, "N197–H198": 1.02, "H202–N135": 2.12, "N197–H149": 2.25}, "bonded_neighbours_Å": {"N135": "H138 1.01, H141 1.01, Si87 1.73", "H149": "N144 1.02", "N197": "H199 1.02, H198 1.02, H200 1.03", "H198": "N197 1.02", "N201": "H203 1.02, H204 1.02, H202 1.03", "H202": "N201 1.03"}, "bader_charges_e": {"N135": -1.66, "H149": 0.49, "N197": -1.28, "H198": 0.41, "N201": -1.28, "H202": 0.45, "sum over the atoms from the gas": -0.01}, "gap_eV": {"r²SCAN+rVV10": 3.5, "HSE06-D3(BJ)": 4.04}, "dipole_e_Å": 0.73}, {"state": "the path's start", "is": "a minimum", "energy_eV": 0.25, "lengths_Å": {"H198–N201": 2.1, "H202–N189": 2.16, "W159–N197": 2.4, "N201–H202": 1.02, "N197–H198": 1.02, "W159–N189": 2.03}}, {"state": "the saddle", "is": "a saddle", "lengths_Å": {"H198–N201": 1.34, "H202–N189": 1.19, "W159–N197": 2.24, "N201–H202": 1.41, "N197–H198": 1.25, "W159–N189": 2.19}, "angles_deg": {"H202–N201–H198": 75, "N197–H198–N201": 159, "N201–H202–N189": 172, "W159–N189–H202": 109, "H198–N197–W159": 112, "N189–W159–N197": 72}, "imaginary_wavenumber_per_cm": 1159, "bonded_neighbours_Å": {"W159": "N178 1.76, N164 1.79, N143 2.05, N189 2.19, N197 2.24", "N189": "H202 1.19, C188 1.46, C190 1.47, W159 2.19", "N197": "H199 1.01, H200 1.01, H198 1.25, W159 2.24", "H198": "N197 1.25, N201 1.34", "N201": "H203 1.01, H204 1.01, H198 1.34", "H202": "N189 1.19"}, "bader_charges_e": {"W159": 2.48, "N189": -1.23, "N197": -1.3, "H198": 0.52, "N201": -1.35, "H202": 0.51}, "gap_eV": {"r²SCAN+rVV10": 2.92, "HSE06-D3(BJ)": 3.83}, "dipole_e_Å": 0.8}, {"state": "the path's end", "is": "a minimum", "energy_eV": 0.24, "lengths_Å": {"H198–N201": 1.01, "H202–N189": 1.02, "W159–N197": 2.0, "N201–H202": 2.08, "N197–H198": 3.68, "W159–N189": 2.4}, "bonded_neighbours_Å": {"W159": "N178 1.78, N164 1.80, N197 2.00, N143 2.05, N189 2.40", "N189": "H202 1.02, C188 1.47, C190 1.47, W159 2.40", "N197": "H199 1.01, H200 1.01, W159 2.00", "H198": "N201 1.01", "N201": "H198 1.01, H203 1.01, H204 1.02", "H202": "N189 1.02"}, "bader_charges_e": {"W159": 2.5, "N189": -1.2, "N197": -1.34, "H198": 0.42, "N201": -1.26, "H202": 0.47}, "gap_eV": {"r²SCAN+rVV10": 3.13, "HSE06-D3(BJ)": 3.56}, "dipole_e_Å": 1.27}, {"state": "the surface after the step", "is": "a minimum", "lengths_Å": {"W159–N197": 1.96}, "stiff_vibrations_per_cm": [1533, 3535, 3633], "bonded_neighbours_Å": {"W159": "N178 1.76, N164 1.78, N143 1.96, N197 1.96", "N197": "H199 1.01, H200 1.01, W159 1.96"}, "bader_charges_e": {"W159": 2.47, "N197": -1.36}, "gap_eV": {"r²SCAN+rVV10": 3.38, "HSE06-D3(BJ)": 4.01}, "band_edges_from_the_vacuum_eV": {"r²SCAN+rVV10": {"highest_filled": -4.3, "lowest_empty": -0.92}, "HSE06-D3(BJ)": {"highest_filled": -4.9, "lowest_empty": -0.89}}, "dipole_e_Å": 0.7}, {"state": "the first leaving gas", "is": "a molecule of C₂H₇N", "lengths_Å": {"H202–N189": 1.01}, "stiff_vibrations_per_cm": [1473, 3487], "bonded_neighbours_Å": {"N189": "H202 1.01, C188 1.45, C190 1.45", "H202": "N189 1.01"}, "bader_charges_e": {"N189": -1.14, "H202": 0.39}, "homo_lumo_gap_eV": {"r²SCAN+rVV10": 5.13, "HSE06-D3(BJ)": 5.61}}, {"state": "the second leaving gas", "is": "a molecule of NH₃", "lengths_Å": {"H198–N201": 1.01}, "stiff_vibrations_per_cm": [1664, 1665, 3449, 3569, 3575], "bonded_neighbours_Å": {"H198": "N201 1.01", "N201": "H203 1.01, H204 1.01, H198 1.01"}, "bader_charges_e": {"H198": 0.41, "N201": -1.23}, "homo_lumo_gap_eV": {"r²SCAN+rVV10": 6.21, "HSE06-D3(BJ)": 6.75}}]}, "structures": {"about": "Positions in Å of the reacting groups and the atoms that hold them, with the vacuum along +z. The slab is periodic in its plane, so two bonded atoms may be printed a cell apart. The minima and saddles are r²SCAN+rVV10's.", "the path's start": "N143 10.76 1.02 14.60; W159 10.31 0.83 16.56; N164 8.74 -0.02 16.72; N178 10.42 2.53 17.08; C188 13.17 0.15 16.20; N189 11.97 -0.27 16.90; C190 11.90 -1.69 17.20; H191 13.14 -0.05 15.12; H192 13.30 1.23 16.31; H193 14.06 -0.35 16.62; H194 11.63 -2.32 16.33; H195 11.14 -1.89 17.96; H196 12.86 -2.06 17.59; N197 10.38 0.50 18.93; H198 11.25 0.91 19.29; H199 9.60 0.97 19.39; H200 10.36 -0.47 19.22; N201 13.34 0.85 19.50; H202 13.10 0.43 18.60; H203 14.00 1.59 19.32; H204 13.82 0.15 20.05", "the saddle": "N143 10.75 1.00 14.63; W159 10.19 0.92 16.60; N164 8.63 0.06 16.73; N178 10.22 2.62 17.08; C188 13.20 0.24 16.05; N189 12.10 -0.11 16.94; C190 11.91 -1.56 17.06; H191 13.03 -0.03 15.01; H192 13.34 1.32 16.09; H193 14.13 -0.24 16.40; H194 11.45 -2.00 16.17; H195 11.26 -1.78 17.91; H196 12.87 -2.06 17.23; N197 10.38 0.53 18.80; H198 11.54 0.76 19.22; H199 9.68 1.10 19.27; H200 10.16 -0.43 19.04; N201 12.88 0.73 19.26; H202 12.54 0.24 17.99; H203 13.39 1.60 19.30; H204 13.29 0.10 19.94"}, "notes_on_the_results": {"doubts": ["The path's start lies 1.00 eV above the adsorbed complex. No path up to it was converged, so a higher saddle may lie there. Or a much easier way may start from that complex."]}, "run_times": ["search for the lowest product with the learned potential PET-MAD and D3(BJ), 2 runs (204 to 206 atoms): 711 to 1,893 s each on 16 vCPUs (AMD EPYC, Intel Xeon).", "first guesses at the step's saddles with the learned potential PET-MAD and D3(BJ), 2 runs (204 to 206 atoms): 768 to 1,216 s each on 16 vCPUs (AMD EPYC, Intel Xeon).", "relaxations with a learned potential, and not DFT, 3 runs (190 to 204 atoms): 43 to 78 s each on one shared H100.", "checks of the proposed structures with the learned potential PET-MAD and D3(BJ), 3 runs (204 to 206 atoms): 139 to 1,670 s each on 8 vCPUs (AMD EPYC, Intel Xeon).", "r²SCAN+rVV10 relaxation in VASP, with the learned potential PET-MAD choosing the steps, 17 runs (159 to 204 atoms): 434 to 4,411 s each on 32 vCPUs (AMD EPYC, Intel Xeon).", "r²SCAN+rVV10 single point in VASP, after a rough start in RPBE, 20 runs (159 to 204 atoms): 486 to 1,902 s each on 32 vCPUs (AMD EPYC, Intel Xeon).", "r²SCAN+rVV10 relaxation of a molecule in VASP, with the learned potential PET-MAD choosing the steps, 7 runs (4 to 47 atoms): 132 to 4,562 s each on 8 vCPUs (AMD EPYC, Intel Xeon).", "r²SCAN+rVV10 single point of a molecule in VASP, after a rough start in RPBE, 5 runs (4 to 47 atoms): 104 to 547 s each on 8 vCPUs (AMD EPYC, Intel Xeon).", "search for the step's paths with the learned potential PET-MAD and D3(BJ) (204 atoms): 13,914 s on 16 vCPUs (Intel Xeon).", "searches for saddles and their ends with a learned potential, and not DFT, 3 runs (204 atoms): 14 to 224 s each on one shared H100.", "turning groups about their bonds, with no energies: 6 s on 4 vCPUs (AMD EPYC).", "r²SCAN+rVV10 search for saddles and their ends in VASP, with the learned potential PET-MAD choosing the steps (204 atoms): 17,868 s on 32 vCPUs (AMD EPYC).", "rev-vdW-DF2 single point in VASP, after a rough start in RPBE, 6 runs (190 to 204 atoms): 623 to 1,418 s each on 16 vCPUs (AMD EPYC, Intel Xeon).", "RPBE single point in VASP, after a rough start in RPBE, 6 runs (190 to 204 atoms): 253 to 909 s each on 16 vCPUs (AMD EPYC, Intel Xeon).", "HSE06-D3(BJ) single point in VASP, after a rough start in RPBE, 6 runs (190 to 204 atoms): 2,029 to 3,946 s each on 32 vCPUs (AMD EPYC).", "rev-vdW-DF2 single point of a molecule in VASP, after a rough start in RPBE, 3 runs (4 to 10 atoms): 27 to 104 s each on 8 vCPUs (Intel Xeon).", "RPBE single point of a molecule in VASP, after a rough start in RPBE, 3 runs (4 to 10 atoms): 14 to 31 s each on 8 vCPUs (AMD EPYC, Intel Xeon).", "HSE06-D3(BJ) single point of a molecule in VASP, after a rough start in RPBE, 3 runs (4 to 10 atoms): 26 to 105 s each on 8 vCPUs (AMD EPYC, Intel Xeon).", "r²SCAN+rVV10 force constants by finite differences in VASP, 5 runs (190 to 204 atoms): 4,506 to 20,319 s each on 32 vCPUs (AMD EPYC).", "r²SCAN+rVV10 force constants by finite differences in VASP, 3 runs (4 to 10 atoms): 564 to 972 s each on 8 vCPUs (AMD EPYC, Intel Xeon)."]}